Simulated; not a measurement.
{"formula": "NaCuSnO3", "space_group": "Pnma", "property": "electric field gradients and quadrupole couplings", "method": {"name": "r²SCAN", "program": "dft", "known_error": "In our tests on 74 crystals, 83 quadrupole couplings of various elements lay typically 10% from the measured ones, and within 25% four times in five, though small ones can be far off."}, "notes": ["The gradients are for atoms at rest. Vzz is the tensor's principal value of largest size. A coupling is the size of eQVzz/h, for the isotope's tabulated quadrupole moment Q (Stone, IAEA, INDC(NDS)-0833, 2021). A site's number counts its element's sites in the structure's order.", "Spin–orbit coupling is left out, which can move the gradients at and beside Sn. In our tests it moved some heavy elements' by next to nothing, and Bi's in Bi₂Se₃ by over half.", "The remaining notes are on the crystal's structure and ground state.", "r²SCAN binds monovalent Cu in oxides too weakly against divalent Cu and the metal, by about 0.1 eV for each Cu atom in our test against measurement. So it makes Cu₂O unstable against CuO and Cu, though the real one is stable.", "r²SCAN puts Cu's and Ag's filled d levels too high, so such a compound's gap is typically 0.8 to 1.5 eV too narrow, and can close."], "caution": "Some of these results are doubtful; see the notes after them.", "structure": {"cell": {"a": 12.164, "b": 3.189, "c": 8.438}, "sites": [["Na", "4c", 0.2259, 0.25, 0.1289], ["Cu", "4c", 0.0895, 0.25, 0.4744], ["Sn", "4c", 0.0289, 0.25, 0.8339], ["O", "4c", 0.0603, 0.25, 0.2602], ["O", "4c", 0.1473, 0.25, 0.6741], ["O", "4c", 0.4086, 0.25, 0.4776]], "relaxed_in": "r²SCAN", "starting_structure": "a calculated one from the Open Quantum Materials Database"}, "values": {"sites": {"Na": {"Vzz_1e21_V_per_m2": 1.76, "asymmetry": 0.95, "isotope": "23Na", "quadrupole_coupling_size_MHz": 4.43, "highest_NQR_line_MHz": 2.52}, "Cu": {"Vzz_1e21_V_per_m2": -8.81, "asymmetry": 0.09, "Vzz_axis": "towards a neighbouring O", "isotope": "63Cu", "quadrupole_coupling_size_MHz": 46.9, "highest_NQR_line_MHz": 23.5}, "Sn": {"Vzz_1e21_V_per_m2": 9.94, "asymmetry": 0.89}, "O1": {"Vzz_1e21_V_per_m2": -7.28, "asymmetry": 0.15, "isotope": "17O", "quadrupole_coupling_size_MHz": 4.51, "highest_NQR_line_MHz": 1.35}, "O2": {"Vzz_1e21_V_per_m2": -8.88, "asymmetry": 0.87, "isotope": "17O", "quadrupole_coupling_size_MHz": 5.5, "highest_NQR_line_MHz": 1.49}, "O3": {"Vzz_1e21_V_per_m2": -4.3, "asymmetry": 0.26, "isotope": "17O", "quadrupole_coupling_size_MHz": 2.66, "highest_NQR_line_MHz": 0.787}}}, "ground_state": {"method": "r²SCAN", "program": "dft", "energy_above_hull_meV_per_atom": 67, "magnetic_order": "none"}, "notes_on_the_results": {"notes": ["Among the atoms of Cu, Vzz lies along 2 different directions.", "By Löwdin's projections, Cu's d orbitals hold 9.66 electrons, and dxy + dx²−y² − (dxz + dyz)/2 − dz² is +0.30, with z along the axis of Vzz. These counts move charge from anions to cations, so they compare only between sites with like neighbours, and to about 0.03 electron. A positive imbalance makes Vzz more positive, but uneven p orbitals, which aren't counted, often outweigh it.", "Where the asymmetry is near 1, Vzz's sign and axis say little."]}, "run_times": {"this_property": ["r²SCAN single point with electric field gradients (24 atoms, 144 k-points): 16 s on 16 vCPUs (Intel Xeon).", "r²SCAN single point (24 atoms, 144 k-points): 17 s on 16 vCPUs (Intel Xeon).", "Together these used 8.8 vCPU-minutes."]}}